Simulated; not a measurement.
{"formula": "Cu11Sb3", "space_group": "Amm2", "property": "Seebeck coefficient against doping and temperature", "of": {"carriers": "electrons"}, "method": {"name": "Boltzmann equation at a constant relaxation time, on HSE06's bands with spin–orbit coupling, as our own script fitted them to its levels and r²SCAN's", "program": "The DFT code and BoltzTraP2 26.3.1", "known_error": "In our tests on five undoped semimetals at 300 K, it had the wrong sign in two, and missed the measured coefficients by 8 to 79 μV/K, while it gave another, Fe₂VAl, a false gap of about 1 eV. In later tests with the DFT code on ScAs and WSi₂, whose bands overlap by over 1 eV, it had the right signs, and missed their small coefficients by up to 7 μV/K. Our only test on a doped crystal whose bands overlap by over 0.1 eV in r²SCAN was Cu₃SbSe₄, which is really a semiconductor, and there it missed measured coefficients by up to 370 μV/K."}, "notes": ["Each mass is that of one parabolic band with as many electrons and the same conductivity or Seebeck coefficient. Those are of the electrons alone, and count the undoped crystal's own among them.", "The values without an axis are for grains of all orientations side by side.", "While one sign of carrier conducts, the coefficient depends on how the relaxation time changes with energy, and not on its length. The second set of values has scattering in proportion to the density of states, which in doped crystals missed measurements by more, nearly always falling short, and sometimes had the wrong sign. Among undoped semimetals it had the measured sign in CoSi, NbP, NbAs, TaAs and ScAs, but on r²SCAN's bands not in Fe₂VAl.", "Doping only moves the Fermi level in the static crystal's bands, which is crude at 10²¹ per cm³. Phonon drag and polarons are left out, and whether the crystal can be so doped or so heated isn't calculated."], "caution": "Some of these results are doubtful; see the notes after them.", "structure": {"cell": {"a": 4.24, "b": 19.103, "c": 4.833}, "sites": [["Cu", "2a", 0, 0, 0], ["Cu", "4d", 0, 0.0738, 0.4439], ["Cu", "4d", 0, 0.2137, 0.4561], ["Cu", "4e", 0.5, 0.0729, 0.1441], ["Cu", "4e", 0.5, 0.1473, 0.594], ["Cu", "4e", 0.5, 0.2206, 0.1479], ["Sb", "2b", 0.5, 0, 0.6304], ["Sb", "4d", 0, 0.1467, 0.955]], "relaxed_in": "r²SCAN", "starting_structure": "a calculated one from the Materials Project"}, "values": {"seebeck_coefficient_microvolt_per_K": null}, "ground_state": {"method": "r²SCAN", "program": "dft", "energy_above_hull_meV_per_atom": 86, "magnetic_order": "none"}, "notes_on_the_results": {"notes": ["The fit to HSE06's levels misses by more than our check allows. The interpolation misses further points by about 29 meV and puts a band edge 74 meV beyond every calculated level, which is more than our check allows. So the figures are only a guide, and aren't counted as this crystal's values.", "The bands are r²SCAN's, corrected by a fit to HSE06's own levels at 63 k-points. Near the edges the fit misses a point that is left out of it by about 30 meV, on average.", "The bands have an overlap of 3.58 eV, against an overlap of 2.73 eV in r²SCAN with spin–orbit coupling. A narrow gap or an overlap can change much with the method, and these results with it. HSE06 was made self-consistent on a thin k-mesh, which can widen a narrow gap by about 0.05 eV.", "Within 0.3 eV of their bottom, the conduction bands have minima at a point near k = (0.5, 0.99, 0.42) (2 valleys). Here k is in the reciprocal axes of the conventional cell. Valleys with a barrier of under 15 meV between them count as one.", "BoltzTraP2 interpolated the bands from 813 k-points that symmetry leaves distinct, and misses further points in and around the overlap by about 29 meV.", "If the real crystal has a gap, even HSE06 may leave it too narrow or closed, since the structure was relaxed without one, which can move the bonds that set it.", "The undoped crystal's own electrons and holes change the coefficient by 10 μV/K or more up to 10²⁰ per cm³ at 300 K, up to 10²¹ at 600 K and up to 10²¹ at 900 K, and the second set's often at heavier doping and lower temperature too. Those values, of which some even have their sign reversed, hang on the overlap, and on giving electrons and holes the same relaxation time.", "The undoped values hang on the overlap, and the coefficient above all on the assumption that electrons and holes have the same relaxation time.", "The highest power factor is sought among the dopings of 10¹⁷ to 10²¹ per cm³ that give the coefficient the carriers' own sign, and leave the Fermi level within 0.5 eV of the overlap. At 300 and 600 K it is still rising at one of those limits. At 900 K there is no such doping. At 300 and 600 K its coefficient is under 100 μV/K in size, so the carriers' own conduction of heat would leave a poor thermoelectric."]}, "run_times": {"this_property": ["r²SCAN+SOC single point with band energies, 22 runs (14 atoms, 270 k-points): from 70 s to 3.1 min (both of those: bands at 54 k-points) on 16 vCPUs, summing to 44 min.", "Gaussian-process model of a hybrid's correction to the bands, 5 runs: 1 to 2 s each on 4 vCPUs (AMD EPYC), summing to 8 s.", "HSE06+SOC single point with band energies, 9 runs (14 atoms, 20 k-points, bands at 6 k-points, light settings): 89 s to 2.8 min each on 32 vCPUs (Intel Xeon), summing to 18 min.", "BoltzTraP2, band interpolation and Boltzmann transport (14 atoms, 88 bands, 813 irreducible k-points): 59 s on 4 vCPUs (AMD EPYC).", "BoltzTraP2, band interpolation and search for valleys (14 atoms, 88 bands, 813 irreducible k-points): 21 s on 4 vCPUs (AMD EPYC).", "Together these used 22 vCPU-hours."]}}